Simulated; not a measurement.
{"formula": "AgHgSeCl", "space_group": "Pbam", "property": "electric field gradients and quadrupole couplings", "method": {"name": "r²SCAN+rVV10", "program": "dft", "known_error": "These runs use's own PAW data, which differ from the ground state's."}, "notes": ["The gradients are for atoms at rest. Vzz is the tensor's principal value of largest size. A coupling is the size of eQVzz/h, for the isotope's tabulated quadrupole moment Q (Stone, IAEA, INDC(NDS)-0833, 2021).", "Spin–orbit coupling is left out, which can move the gradients at and beside Hg. In our tests it moved some heavy elements' by next to nothing, and Bi's in Bi₂Se₃ by over half.", "We haven't compared a gradient at Hg with measurement, so the known error doesn't cover it.", "The remaining notes are on the crystal's structure and ground state.", "r²SCAN+rVV10 puts Cu's and Ag's filled d levels too high, so such a compound's gap is typically 0.6 to 1.1 eV too narrow, and can close."], "structure": {"cell": {"a": 6.806, "b": 13.072, "c": 4.637}, "sites": [["Ag", "4g", 0.2189, 0.0336, 0], ["Hg", "4h", 0.1249, 0.7584, 0.5], ["Se", "4h", 0.1418, 0.111, 0.5], ["Cl", "4g", 0.1237, 0.3591, 0]], "relaxed_in": "r²SCAN+rVV10", "starting_structure": "a calculated one, made by putting other elements into a structure from the Materials Project or the Crystallography Open Database and relaxing it with the learned potential PET-OMat"}, "values": {"sites": {"Ag": {"Vzz_1e21_V_per_m2": 12.6, "asymmetry": 0.05}, "Hg": {"Vzz_1e21_V_per_m2": -57.5, "asymmetry": 0.07, "Vzz_axis": "towards a neighbouring Se", "isotope": "201Hg", "quadrupole_coupling_size_MHz": 538, "highest_NQR_line_MHz": 269}, "Se": {"Vzz_1e21_V_per_m2": -21.1, "asymmetry": 0.07}, "Cl": {"Vzz_1e21_V_per_m2": 5.06, "asymmetry": 0.19, "isotope": "35Cl", "quadrupole_coupling_size_MHz": 9.99, "highest_NQR_line_MHz": 5.02}}}, "ground_state": {"method": "r²SCAN+rVV10", "program": "dft", "energy_above_hull_meV_per_atom": 14, "magnetic_order": "none"}, "notes_on_the_results": {"notes": ["Among the atoms of Hg, Vzz lies along 2 different directions."]}, "run_times": {"this_property": ["r²SCAN+rVV10 single point with electric field gradients (16 atoms, 96 k-points): 26 s on 4 vCPUs (Intel Xeon)."]}}